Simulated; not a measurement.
{"material": "amorphous Si₈₅Sr₁₅ oxide", "family": "silicate glasses and oxynitrides", "design": {"base": "Si", "second": "Sr", "second_percent": 15, "third": null, "third_percent": 0, "fourth": null, "fourth_percent": 0, "nitrogen": 0}, "nominal_atomic_percent": {"O": 64.91, "Si": 29.82, "Sr": 5.26}, "method": "One cell of this glass, which learned potentials quenched from the melt and DFT then relaxed. One cell's values scatter about the glass's. Springs kept the hot anions from pairing. So fast a quench leaves more disorder than a real glass has, and the composition may really crystallise or unmix. VASP then calculated the cells in r²SCAN+rVV10 at one k-point, without spin. A cell counts as relaxed if no force is over 0.15 eV/Å. A learned potential proposes how the ions follow a strain or a field, and directions in which it slides are pinned. That can leave one cell's modulus a fifth too high. The moduli are Voigt's averages, an upper bound. Neighbours are counted within 1.32 times the cation's usual distance to its three nearest anions, and their means are over the cations. The mean bond length averages each kind of bond's median. The formation energy is from the elements' crystals and molecules, whose runs had their own cutoff and k-meshes, with no correction. The electrons' responses are plain r²SCAN's. The spectrum is of independent electrons on a finer mesh, with the empty bands raised by HSE06's shift. Tauc's line is fitted where α is 30,000 to 200,000 per cm, and no gap is given where it ends well below the cells' lowest transitions. The index is at 633 nm, from ε∞ in a finite field, with that spectrum's dispersion.", "check_against_measurements": {"summary": "Against measurements on dense films and bulk glasses of oxides and oxynitrides, this method's mean error, and its root-mean-square error in a change, were: density 1% low and 5% (45 cases); Young's modulus 18% low and 21% (29 cases); index 1% high and 3% (34 cases); dielectric constant κ 3% low and 37% (76 cases); Tauc gap 13% low and 23% (31 cases, and 1 with no value). Over amorphous materials of all sorts, they were 1% high and 2% for 50 bond lengths, and 1% high and 13% for 53 coordination numbers. No formation energy or thermal conductivity was compared.", "properties": {"density": {"bar": "met", "least_change_taken_as_resolved": "12%"}, "Young's modulus": {"bar": "missed, with an error in a change of 21% (23% among films), against a bar of 11% and 64% for predicting no change", "least_change_taken_as_resolved": "26%"}, "refractive index": {"bar": "missed, with an error in a change of 4.1% among films, against a bar of 3.5% and 19% for predicting no change", "least_change_taken_as_resolved": "7%"}, "dielectric constant κ": {"bar": "missed, with an error in a change of 37% (45% among films), against a bar of 15% and 90% for predicting no change", "least_change_taken_as_resolved": "57%"}, "Tauc gap": {"bar": "missed, with an error in a change of 23%, against a bar of 9% and 39% for predicting no change", "least_change_taken_as_resolved": "26%"}, "mean bond length": {"bar": "missed, with an error in a change of 2.7% among films, against a bar of 2% and 22% for predicting no change", "least_change_taken_as_resolved": "4%"}, "mean coordination number": {"bar": "missed, with an error in a change of 13% (15% among films), against a bar of 10% and 69% for predicting no change", "least_change_taken_as_resolved": "17%"}}}, "atoms_in_the_cell": {"O": 65, "Si": 30, "Sr": 5}, "density_g_per_cm3": 2.607, "youngs_modulus_gpa": 60.68, "mean_coordination": 4.371, "mean_bond_length_angstrom": 1.835, "formation_energy_ev_per_atom": -3.043, "bulk_modulus_gpa": 38.981, "shear_modulus_gpa": 24.457, "failures": [], "structure_from_the_learned_potential": {"cubic_cell_side_angstrom": 11.455, "positions_angstrom": {"O": [[0.31, 2.595, 5.826], [4.991, 1.788, 6.348], [2.957, 0.006, 2.712], [5.167, 8.711, 2.044], [7.351, 1.674, 7.366], [5.713, 7.739, 8.368], [6.87, 3.431, 5.341], [9.411, 2.46, 8.791], [3.542, 3.19, 8.138], [2.878, 8.099, 0.963], [1.144, 4.8, 6.923], [1.615, 10.992, 5.041], [8.253, 5.549, 4.28], [2.515, 5.491, 8.988], [3.188, 6.085, 5.004], [2.791, 3.022, 5.731], [5.475, 5.774, 3.865], [9.883, 1.155, 6.564], [6.027, 10.197, 6.019], [3.917, 10.728, 0.245], [8.121, 3.253, 2.952], [4.257, 1.175, 9.967], [1.197, 4.552, 4.266], [3.644, 9.71, 6.947], [8.968, 11.27, 8.491], [7.413, 7.801, 3.015], [9.458, 3.388, 5.197], [7.973, 3.293, 0.291], [4.741, 6.24, 1.329], [0.292, 8.088, 1.226], [9.25, 10.473, 10.92], [1.076, 9.938, 7.528], [2.855, 10.554, 9.24], [10.505, 9.192, 8.972], [10.887, 1.718, 0.416], [11.344, 0.186, 9.762], [5.057, 7.965, 10.922], [3.414, 4.576, 2.835], [6.763, 10.333, 3.416], [10.327, 1.114, 3.965], [9.873, 7.095, 2.78], [3.299, 1.747, 0.88], [8.511, 10.079, 5.438], [9.282, 8.014, 0.409], [3.653, 3.732, 10.612], [5.371, 5.697, 6.587], [5.078, 7.901, 5.459], [3.97, 9.907, 4.358], [1.747, 6.63, 2.818], [0.828, 7.283, 8.19], [7.957, 5.568, 1.683], [5.869, 3.974, 1.917], [1.697, 9.214, 3.136], [5.425, 10.183, 9.568], [9.968, 9.776, 2.349], [1.418, 11.353, 0.538], [7.498, 8.672, 9.994], [1.686, 1.921, 10.327], [7.304, 9.671, 0.994], [7.596, 5.966, 8.174], [10.6, 8.43, 6.492], [5.162, 5.19, 9.077], [7.057, 0.89, 4.9], [11.313, 4.905, 9.136], [2.669, 0.821, 7.319]], "Si": [[2.9, 0.189, 1.154], [8.147, 3.926, 4.448], [4.132, 11.006, 10.109], [1.671, 8.034, 2.035], [1.011, 5.671, 8.345], [10.229, 8.334, 1.74], [3.259, 2.191, 10.789], [0.078, 8.659, 7.747], [8.378, 6.498, 2.951], [10.072, 10.664, 9.525], [2.525, 10.647, 7.638], [3.528, 2.154, 6.88], [7.163, 10.718, 4.949], [6.686, 9.103, 2.399], [7.481, 3.985, 1.6], [6.552, 1.972, 5.989], [0.545, 0.945, 11.108], [4.451, 7.772, 0.949], [4.782, 6.34, 5.227], [4.895, 5.115, 2.472], [6.025, 6.108, 8.037], [4.636, 9.429, 5.717], [1.371, 3.799, 5.669], [8.334, 9.184, 11.311], [2.515, 10.442, 3.895], [3.731, 4.456, 9.158], [10.338, 2.019, 5.245], [2.387, 5.478, 3.704], [5.87, 8.63, 9.718], [8.86, 1.326, 7.832]], "Sr": [[0.278, 2.555, 8.386], [8.325, 8.466, 7.228], [9.244, 0.876, 1.828], [8.908, 4.543, 9.838], [10.827, 10.149, 4.665]]}}, "structure_relaxed_by_dft": {"cubic_cell_side_angstrom": 11.391, "positions_angstrom": {"O": [[0.344, 2.562, 5.779], [4.992, 1.828, 6.343], [3.131, 11.273, 2.767], [5.095, 8.664, 2.036], [7.334, 1.646, 7.367], [5.675, 7.648, 8.289], [6.87, 3.483, 5.413], [9.433, 2.448, 8.747], [3.474, 3.162, 8.139], [2.828, 8.082, 0.891], [1.156, 4.747, 6.94], [1.51, 10.944, 4.95], [8.207, 5.587, 4.307], [2.552, 5.499, 8.976], [3.21, 6.154, 4.975], [2.809, 3.043, 5.694], [5.472, 5.737, 3.821], [9.829, 1.136, 6.493], [5.713, 10.364, 5.76], [3.984, 10.651, 0.257], [8.039, 3.276, 3.003], [4.315, 1.192, 9.944], [1.171, 4.621, 4.296], [3.607, 9.587, 6.955], [8.987, 11.202, 8.452], [7.363, 7.814, 2.989], [9.457, 3.424, 5.189], [7.96, 3.206, 0.361], [4.682, 6.204, 1.299], [0.225, 7.96, 1.078], [9.218, 10.396, 10.868], [1.064, 9.919, 7.504], [2.848, 10.53, 9.232], [10.472, 9.101, 8.937], [10.858, 1.707, 0.435], [11.358, 0.14, 9.763], [5.045, 7.926, 10.839], [3.354, 4.581, 2.845], [6.711, 10.374, 3.292], [10.23, 1.143, 3.895], [9.807, 7.039, 2.744], [3.388, 1.717, 0.954], [8.286, 9.969, 5.43], [9.152, 7.9, 0.363], [3.67, 3.728, 10.618], [5.342, 5.598, 6.55], [5.246, 7.853, 5.502], [3.612, 9.367, 4.351], [1.734, 6.68, 2.811], [0.857, 7.247, 8.109], [7.838, 5.543, 1.696], [5.783, 3.915, 1.881], [1.459, 9.265, 2.932], [5.416, 10.127, 9.446], [9.847, 9.696, 2.256], [1.484, 11.293, 0.644], [7.473, 8.622, 9.855], [1.745, 1.892, 10.342], [7.193, 9.604, 0.901], [7.599, 5.903, 8.11], [10.55, 8.405, 6.423], [5.194, 5.102, 9.045], [7.067, 0.966, 4.856], [11.289, 4.888, 9.156], [2.678, 0.807, 7.254]], "Si": [[2.994, 0.153, 1.22], [8.119, 3.963, 4.485], [4.164, 10.959, 10.06], [1.587, 8.013, 1.92], [1.04, 5.649, 8.341], [10.129, 8.249, 1.664], [3.313, 2.179, 10.801], [0.094, 8.618, 7.684], [8.297, 6.488, 2.941], [10.071, 10.58, 9.49], [2.527, 10.583, 7.63], [3.521, 2.16, 6.851], [7.023, 10.722, 4.859], [6.615, 9.091, 2.339], [7.404, 3.948, 1.626], [6.55, 1.997, 5.993], [0.603, 0.915, 11.113], [4.399, 7.738, 0.915], [4.819, 6.316, 5.199], [4.839, 5.082, 2.443], [6.021, 6.024, 7.983], [4.516, 9.298, 5.656], [1.374, 3.795, 5.651], [8.267, 9.118, 11.2], [2.384, 10.291, 3.837], [3.735, 4.426, 9.151], [10.295, 2.024, 5.195], [2.362, 5.533, 3.708], [5.841, 8.57, 9.613], [8.856, 1.314, 7.798]], "Sr": [[0.362, 2.534, 8.38], [8.301, 8.303, 7.17], [9.119, 0.95, 1.759], [8.911, 4.5, 9.844], [10.635, 10.12, 4.586]]}}, "run_times": ["melt and quench on the learned potential PET-MAD-S 1.6 (with VASP's single points, to correct its pressure), 6 runs (100 to 102 atoms): 4,332 to 8,133 s each on 4 vCPUs (AMD EPYC, Intel Xeon).", "r²SCAN+rVV10 relaxation in VASP, 6 runs (100 to 102 atoms): 266 to 2,433 s each on 16 vCPUs (AMD EPYC, Intel Xeon).", "r²SCAN response to a field in VASP, 4 runs (100 to 102 atoms): 1,033 to 1,884 s each on 16 vCPUs (AMD EPYC).", "r²SCAN+rVV10 force constants in VASP, 4 runs (100 to 102 atoms): 452 to 1,139 s each on 16 vCPUs (AMD EPYC).", "r²SCAN+rVV10 elastic constants in VASP, 6 runs (100 to 102 atoms): 697 to 1,323 s each on 16 vCPUs (AMD EPYC, Intel Xeon).", "HSE06 levels in VASP, 4 runs (100 to 102 atoms): 148 to 226 s each on 16 vCPUs (AMD EPYC).", "r²SCAN optical spectrum in VASP, 4 runs (100 to 102 atoms): 473 to 720 s each on 16 vCPUs (AMD EPYC, Intel Xeon)."]}